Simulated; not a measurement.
{"formula": "EuPd", "space_group": "Cmcm", "property": "magnetic moments under pressure", "method": {"name": "r²SCAN, from cells of slightly less and more volume with the shape and atoms relaxed, at 0 K", "program": "dft", "known_error": "In our tests of r²SCAN on three strongly magnetic metals, the net moment's fall with pressure was within 12% of the measured one in two of them, but three times too small in YFe₂, and in 29 crystals whose d ln m/d ln V was 1 or more, another meta-GGA found no magnetic order in half, and typically differed by a factor of two in the rest."}, "notes": ["The remaining notes are on the crystal's structure and ground state.", "r²SCAN puts Eu's filled 4f levels too high, which narrows the gap of a compound of divalent Eu or closes it, and its volume can be 5% too small.", "r²SCAN can choose the wrong magnetic order in a metal."], "caution": "The crystal's structure or ground state is in some doubt; see the notes after the results.", "values": {"log_moment_slope_with_log_volume": 0.03, "hydrostatic_bulk_modulus_GPa": 54.7}, "structure": {"cell": {"a": 4.039, "b": 11.107, "c": 4.429}, "sites": [["Eu", "4c", 0, 0.1398, 0.25], ["Pd", "4c", 0, 0.4213, 0.25]], "relaxed_in": "r²SCAN", "starting_structure": "a calculated one from the Materials Project"}, "ground_state": {"method": "r²SCAN", "program": "dft", "energy_above_hull_meV_per_atom": 0, "magnetic_order": "antiferromagnetic", "kind_of_order_is_decided_in_this_method": false}, "notes_on_the_results": {"notes": ["With 2% less and more volume (steps of 0.02 in ln V), and the shape and atoms relaxed, in the same magnetic order, the pressure changes by +1.14 and −1.05 GPa, which is a bulk modulus of 54.7 GPa. Each 1% of volume changes a by 0.41%, b by 0.34% and c by 0.25%.", "The integral of the spin density's size, which is 3.60 μB per atom, changes by −0.06% when squeezed and by +0.06% when stretched, so d ln m/d ln V is 0.03.", "The remaining notes are on the crystal's structure and ground state.", "The magnetic order is undecided, since the lowest states are too close to rank with confidence."]}, "run_times": {"this_property": ["r²SCAN relaxation in a fixed cell, 6 runs (8 atoms, 432 k-points, spin-polarised): from 23 s (3 steps) to 44 s (4 steps) on 16 vCPUs (Intel Xeon), summing to 3.0 min."]}}